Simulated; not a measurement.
{"formula": "Tl2Cu2AuBr6", "space_group": "P-1", "property": "relaxed structure and formation energy", "method": {"name": "r²SCAN+rVV10", "program": "our DFT code"}, "notes": ["The values with spin–orbit coupling rest on a further run, with no atom moved and the spins started along c. All the others leave it out. In our tests on six compounds, our DFT code and VASP differed by 0.01 eV per atom on average in the coupling's effect on the formation energy.", "The hull is built from a list of measured and predicted phases of these elements, in the same method. Most of those were relaxed by a learned potential and then loosely by DFT, which in a few left the potential's cell as it was.", "In our tests the cohesive energies of 22 transition metals missed by 0.4 eV per atom on average, and a compound carries its elements' errors in proportion.", "Without spin–orbit coupling, which lowers free atoms of Tl, Pb, Bi and Po, the cohesive energy is too high.", "A label such as Br1 counts that element's sites, in the structure's order.", "The formation energy is relative to hcp Tl, fcc Cu, fcc Au and solid Br₂.", "Our list of phases has no other structure of this formula, so none was compared.", "r²SCAN binds monovalent Cu in halides too weakly against divalent Cu and the metal, by 0.3 to 0.5 eV for each Cu atom in our tests against measurement. So it makes the real CuCl, CuBr and CuI unstable, and halides with less Cu too stable.", "Its gap is called direct or indirect in the zone of the magnetic cell, which is twice as large as the crystal's primitive cell and folds its bands.", "r²SCAN+rVV10 can choose the wrong magnetic order, or give one to a crystal that really has none."], "caution": "Some of these results are doubtful; see the notes after them.", "values": {"formation_energy_eV_per_atom": -0.502, "energy_above_hull_meV_per_atom": 76, "cohesive_energy_eV_per_atom": 2.84, "band_gap_eV": 0.2, "gap_is_direct": false, "least_direct_gap_eV": 0.28, "density_g_per_cm3": 6.74, "volume_Å3_per_atom": 27.17, "magnetic_order": "antiferromagnetic", "kind_of_order_is_decided_in_this_method": true, "net_moment_μB_per_formula_unit": 0.0, "formation_energy_with_spin_orbit_eV_per_atom": -0.466, "band_gap_with_spin_orbit_eV": 0.19, "dimensions_of_bonding": 3, "is_polar": false, "nearest_neighbours_Å": {"Cu–Br": 2.33, "Au–Br": 2.56, "Tl–Au": 3.33}, "neighbours": {"Tl": "1 Au at 3.33 Å and 5 Br at 3.34 to 3.45 Å [2 more Br at 3.73 to 3.74 Å]", "Cu": "3 Br (1 at 2.33, 1 at 2.36 and 1 at 2.37 Å) and 1 Cu at 2.69 Å [CuBr₃, flat, with angles of 105, 122 and 132°]", "Au": "4 Br (2 at 2.56 and 2 at 2.62 Å) and 2 Tl at 3.33 Å [AuBr₄ square]", "Br1": "1 Cu at 2.33 Å and 3 Tl (1 at 3.34, 1 at 3.35 and 1 at 3.38 Å)", "Br2": "1 Cu at 2.37 Å, 1 Au at 2.62 Å (Cu–Br–Au 104°) and 1 Tl at 3.36 Å", "Br3": "1 Cu at 2.36 Å, 1 Au at 2.56 Å (Cu–Br–Au 114°) and 1 Tl at 3.45 Å"}, "shortest_distances_of_other_pairs_Å": {"Cu–Au": 3.94}, "lowest_mixture_of_other_formulas": [{"formula": "TlCuBr3", "space_group": "P2_1/c", "share_of_atoms": 0.909, "formation_energy_eV_per_atom": -0.636, "structure_is_by_analogy": true}, {"formula": "Au", "share_of_atoms": 0.091}], "energy_above_that_mixture_meV_per_atom": 76}, "structure": {"cell": {"a": 5.96, "b": 7.301, "c": 7.692, "alpha": 116.21, "beta": 92.22, "gamma": 93.7}, "sites": [["Tl", "2i", 0.2756, 0.7976, 0.5987], ["Cu", "2i", 0.2765, 0.4798, 0.9543], ["Au", "1a", 0, 0, 0], ["Br", "2i", 0.2367, 0.2635, 0.6215], ["Br", "2i", 0.2399, 0.3539, 0.1885], ["Br", "2i", 0.2886, 0.8392, 0.1314]], "relaxed_in": "r²SCAN+rVV10", "before_relaxation": {"source": "a calculated one from the Alexandria database", "space_group": "C2/m", "cell": {"a": 14.601, "b": 7.315, "c": 6.922, "beta": 109}, "sites": [["Tl", "4i", 0.2354, 0, 0.707], ["Cu", "4i", 0.4579, 0, 0.2939], ["Au", "2a", 0, 0, 0], ["Br", "4i", 0.2889, 0, 0.2014], ["Br", "8j", 0.0622, 0.2486, 0.2863]]}}, "notes_on_the_results": {"notes": ["DFT reaches this structure both by itself and after a learned potential has taken the relaxation's first steps. No distortion of lower symmetry was looked for, except any that an order of spins or orbitals brings, so the crystal may be unstable against one.", "The crystal's relaxation began in space group C2/m with 11 atoms in the primitive cell, and didn't keep that symmetry.", "Through its 5 Br, Tl shares edges with 2 Tl, and corners with 2 Tl (Tl–Br–Tl 125°), 5 Cu and 2 Au. Through its 3 Br, Cu shares corners with 5 Tl and 2 Au. Through its 4 Br, Au shares corners with 4 Tl and 4 Cu.", "Spin–orbit coupling changes the gap by at most a third, and on average narrows the direct gaps by under a third of the least one, so the bands are taken not to be inverted by it.", "In r²SCAN+rVV10, a gap as narrow as this crystal's is often half the real one, or less."], "on_the_method": {"known_error": "On compounds with a large volume per atom in our tests, it missed measured formation enthalpies by 0.06 eV per atom and volumes by 1.7% on average. Its competing phases and elements may have used any of our builds. Put on one zero, their energies agreed within 0.13 meV per atom in nine of ten, but about one magnetic run in fifty ended in another state."}}, "run_times": {"relaxation_and_ground_state": ["The learned potential PET-MAD, first guess at the structure, which DFT may not use (11 atoms): 18 s on 4 vCPUs (AMD EPYC).", "Our DFT code, r²SCAN+rVV10 single point, 3 runs (11 atoms): from 7 s (96 k-points, light settings) to 12 s (30 k-points, spin-polarised) on 4 vCPUs (AMD EPYC), summing to 28 s.", "Our DFT code, r²SCAN+rVV10 single point, 22 runs (light settings): from 4 s (11 atoms, 96 k-points, spin-polarised) to 21 s (22 atoms, 48 k-points, spin-polarised) on 16 vCPUs, summing to 3.5 min.", "Our DFT code, r²SCAN+rVV10 relaxation, 9 runs: from 7 s (11 atoms, 48 k-points, 8 steps) to 2.4 min (22 atoms, 192 k-points, spin-polarised, 11 steps) on 16 vCPUs, summing to 5.5 min.", "Our DFT code, r²SCAN+rVV10 single point with band energies, 3 runs (22 atoms, spin-polarised): from 21 s (24 k-points, bands at 12 k-points) to 2.4 min (192 k-points, bands at 104 k-points) on 16 vCPUs, summing to 3.7 min.", "Our DFT code, r²SCAN+rVV10+SOC single point with band energies, 2 runs (22 atoms, 24 k-points): 77 s (with a search for the band edges over many further k-points) and 1.7 min (bands at 12 k-points) on 16 vCPUs (Intel Xeon).", "Together these used 4.2 vCPU-hours."]}}